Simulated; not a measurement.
{"formula": "LaNi4Au", "space_group": "P-6m2", "property": "magnetic moments under pressure", "method": {"name": "r²SCAN, from cells of slightly less and more volume with the shape and atoms relaxed, at 0 K", "program": "dft", "known_error": "In our tests of r²SCAN on three strongly magnetic metals, the net moment's fall with pressure was within 12% of the measured one in two of them, but three times too small in YFe₂, and in 29 crystals whose d ln m/d ln V was 1 or more, another meta-GGA found no magnetic order in half, and typically differed by a factor of two in the rest."}, "notes": ["The values leave out spin–orbit coupling."], "caution": "The crystal's structure or ground state is in some doubt; see the notes after the results.", "structure": {"cell": {"a": 5.162, "c": 4.042}, "sites": [["La", "1a", 0, 0, 0], ["Ni", "1c", "1/3", "2/3", 0], ["Ni", "3k", 0.4913, 0.5087, 0.5], ["Au", "1e", "2/3", "1/3", 0]], "relaxed_in": "r²SCAN", "starting_structure": "a guess, made by putting other elements into another crystal's structure, and relaxing or resizing it with learned potentials"}, "values": {"log_moment_slope_with_log_volume": 1.87, "hydrostatic_bulk_modulus_GPa": 139}, "ground_state": {"method": "r²SCAN", "program": "dft", "energy_above_hull_meV_per_atom": 77, "magnetic_order": "ferromagnetic"}, "notes_on_the_results": {"notes": ["With 2% less and more volume (steps of 0.02 in ln V), and the shape and atoms relaxed, in the same magnetic order, the pressure changes by +2.91 and −2.64 GPa, which is a bulk modulus of 139 GPa. Each 1% of volume changes a by 0.38% and c by 0.24%.", "The integral of the spin density's size, which is 0.35 μB per atom, changes by −3.76% when squeezed and by +3.73% when stretched, so d ln m/d ln V is 1.87. The net moment changes by −0.043 and +0.042 μB per formula unit.", "The remaining notes are on the crystal's structure and ground state.", "Learned potentials relaxed some other structures of this formula and put them higher, and DFT didn't calculate them, so one may still be lower.", "DFT often gives a metal weak moments that the real one lacks, so this one's may not be real."]}, "run_times": {"this_property": ["r²SCAN relaxation in a fixed cell, 5 runs (6 atoms, 1,200 k-points, spin-polarised): from 7 s (1 step) to 34 s (3 steps) on 16 vCPUs, summing to 88 s."]}}